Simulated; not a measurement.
{"film": "amorphous In–Ga–Zn oxide (In:Ga:Zn = 5:1:6)", "defect": "two H in an oxygen vacancy", "method": "Plane-wave PAW DFT in VASP 6.6.1, with the potentials In_d, Ga_d_GW, Zn, O and H, at 450 eV, in a periodic amorphous cell of about 72 metal atoms, made self-consistent at the one k-point (¼, ¼, ¼). Each run begins with a rough one in PBEsol, which in a charged cell gives a BRMIX warning, as it starts from neutral atoms. Every run is a single point at a structure that r²SCAN relaxed in our DFT code, in a cell that a learned potential had quenched. A defect's structure is a minimum from a search about one site. It needn't be the lowest there, nor its charge the stable one. The cell has one defect for about 100 O, and a uniform background cancels any charge. Its O are matched to the perfect film's by the least movement, which also names any vacant site, and a distance from the defect is from the nearest of that site and its H. r²SCAN and LAK are meta-GGAs, and HSE06 is a screened hybrid. A shift is a core electron's binding energy, as XPS sees it, less its element's mean in the perfect cell. An initial-state shift has no hole, and is that of the depth of r²SCAN's 1s level, for the metals too. A shift with the hole comes from the cost in total energy of taking an electron from one atom's O 1s, In 3d, Ga 2p or Zn 2p shell and out of the cell, while the valence electrons relax, without spin, and the atoms and the other core electrons are held. That cost less the 1s level's depth is set against its mean over eight O, or two atoms of that metal, drawn at random from the perfect cell, and the difference is added to the initial-state shift. A defect's cell is aligned with the perfect one on the levels of the half of the atoms that lie furthest from the defect. The atoms described are any hydroxyl's O, the nearest metal to any H on metal and, where electrons are trapped, the nearby metal or pair of metals whose spheres gain most s electrons in r²SCAN. Beside an H, those must also match the metals that hold the electrons in our DFT code. If that leaves no O or no metal, the most changed one is added, which is that within 4 Å whose 1s level the defect moves most, up or down. In, Ga and Zn count as bonded to O within 2.65, 2.35 and 2.5 Å, and to H within 2.45, 2.2 and 2.25, and H to O within 1.3.", "film's_making": "The film is modelled by 7 cubic, periodic and stoichiometric cells of 162 atoms, with no surface and no hydrogen of their own. A learned potential cooled each from a melt, at 10 K/ps from 1,900 to 700 K, at no pressure. 1 more of this film's cells was dropped for beginning to crystallise. r²SCAN relaxed the cells to zero pressure, though a cube keeps a shear stress of about 1 GPa, and aged them: it put a vacancy (neutral, and +2) or a proton at each O, or a hydride beside each metal atom, relaxed, undid that and relaxed again, and kept any form that was over 0.04 eV lower with no O–O or metal–metal bond. A wider search can still find lower ones. A sputtered or ALD film isn't made so, and its structure may differ.", "known_errors": "An initial-state shift can have the wrong sign beside a defect: in our first 450 or so defects, r²SCAN's hole added 0.4 to 1.0 eV at a hydroxyl, and took 0.3 to 1.0 eV from a metal with trapped electrons, 0.2 ± 0.1 from a hydride's metal and 0.1 ± 0.2 from an O beside a vacancy. Beside a charged defect that was alone, with no free carriers, the shifts would be roughly 0.2 eV higher for each positive charge and lower for each negative one, which can be 100% of them, and that isn't added. The few drawn atoms leave the zero of the shifts with a hole unsure by about 0.04 eV, or 8% of a shift of 0.5 eV. In five defects' cells, a cutoff of 600 eV or four k-points moved r²SCAN's shifts by at most 0.01 eV, or 2% of their mean size. Between gases, such shifts were within about 5% of those of PySCF with all electrons, though each metal had only two or three gases. No larger cell was tried, and no second code has repeated a film.", "lab_check": "Against hydroxyls' measured O 1s shifts in eight crystalline hydroxides and oxyhydroxides, r²SCAN's were 14% (0.16 eV) off on average, mostly too small, which passes our bar of 25%. LAK's and HSE06's were 12% off. In amorphous InGaZnO₄, ZnGa₂O₄ and ZnAl₂O₄, seven separations of O 1s from a metal's line, less the same in that metal's own oxide, were 92% (0.23 eV) off in r²SCAN, which misses that bar, though the sources themselves scatter by 0.1 to 0.3 eV. The shifts of metal–metal bonds in GaSe and InSe had the right sign and were 33% too small, but are too few for a test. No shift at a vacancy or a hydride was checked.", "series": "XPS shifts: pairs of H in oxygen vacancies in amorphous In–Ga–Zn oxide (In:Ga:Zn = 5:1:6)", "cell": {"name": "cell 5, site 76", "atoms_with_no_defect": "In30 Ga6 Zn36 O90", "side_Å": 12.78, "film's_density_g/cm³": 6.14}, "charge": "0", "hydrogen_is": "two H on metals", "metals_about_the_vacant_site_in_the_perfect_film": "Zn4", "atoms_within_4_Å_of_the_defect_or_described_below,_by_their_numbers_in_this_cell,_xyz_in_Å": "the vacant site: -1.03 -2.19 -2.99; H 161: 0.00 0.00 0.00; H 162: -1.21 -1.91 -2.65; Zn 67: -0.76 -0.80 1.24; Zn 65: -1.48 -0.49 -3.61; Zn 54: -2.59 -2.80 -2.06; In 9: -0.04 1.40 -1.23; Zn 51: 0.58 -2.22 -1.96; Zn 44: 1.77 0.49 0.97; Zn 37: -0.49 -3.44 -4.74; O 79: 0.69 -3.82 -3.15; O 95: 1.03 -0.26 -2.19; O 123: 0.67 -0.11 2.40; O 94: 0.66 -2.64 0.01; O 156: -2.63 -0.32 0.67; O 152: -1.89 -2.37 -5.61; O 115: -1.73 -4.04 -0.88; O 128: -1.34 2.47 0.21; O 140: 1.96 2.05 -0.14; O 74: -1.91 0.91 -2.23; O 81: -3.75 -3.44 -3.50; O 145: -4.08 -1.61 -1.70; O 114: -0.08 0.08 -4.83; O 99: 3.02 -0.75 0.25; O 124: -3.32 -0.19 -4.31; Zn 50: -3.34 0.08 -1.09; Zn 60: -2.74 1.55 1.38; O 143: 0.97 -2.57 -5.76; O 137: -1.68 -4.99 -4.91; Ga 35: -3.22 -3.66 -5.25; O 139: -1.60 -2.50 1.91; Zn 59: 3.01 -0.92 -1.68; Ga 30: -0.80 -3.59 0.64; Zn 66: 0.20 -5.70 -2.73; In 18: -4.95 -1.50 -3.77; O 76: 0.03 3.31 -2.11; O 98: 2.88 -1.71 -3.52; Zn 58: -0.05 -0.87 6.17; In 3: 2.69 -2.84 0.78", "atoms": [{"line": "O 1s of atom 79", "is": "the most changed O within 4 Å", "neighbours_(and_how_many_O_each_metal_has)": "Zn at 1.99 Å (4 O), Zn at 1.99 Å (3 O), Zn at 2.01 Å (4 O), In at 2.29 Å (6 O)", "from_the_defect_Å": 2.37, "in_the_perfect_film": "Zn at 1.98 Å (5 O), Zn at 2.02 Å (4 O), In at 2.20 Å (6 O), In at 2.33 Å (5 O)", "moved_from_there_Å": 0.62, "initial-state_shift_in_r²SCAN_eV": 0.47, "of_which_the_change_from_the_perfect_film_eV": 0.6, "shift_with_the_hole_eV": {"r²SCAN": 0.41, "LAK": 0.43, "HSE06": 0.4}}, {"line": "Zn 2p of atom 67", "is": "the nearest metal to an H on metal", "neighbours": "O at 1.97, 2.01 and 2.01 Å; H at 1.66 Å; nearest metal Zn at 2.85 Å", "from_the_defect_Å": 1.66, "in_the_perfect_film": "O at 1.90, 1.96, 2.03 and 2.19 Å; nearest metal Ga at 2.72 Å", "moved_from_there_Å": 0.24, "initial-state_shift_in_r²SCAN_eV": 0.75, "of_which_the_change_from_the_perfect_film_eV": -0.15, "shift_with_the_hole_eV": {"r²SCAN": 0.37, "LAK": 0.37, "HSE06": 0.39}}, {"line": "Zn 2p of atom 65", "is": "the nearest metal to an H on metal", "neighbours": "O at 1.94, 2.00 and 2.01 Å; H at 1.73 Å; nearest metal Zn at 2.99 Å", "from_the_defect_Å": 1.73, "in_the_perfect_film": "O at 1.91, 1.95, 1.99 and 2.04 Å; nearest metal In at 3.04 Å", "moved_from_there_Å": 0.09, "initial-state_shift_in_r²SCAN_eV": 0.59, "of_which_the_change_from_the_perfect_film_eV": 0.76, "shift_with_the_hole_eV": {"r²SCAN": 0.25, "LAK": 0.26, "HSE06": 0.26}}], "other_atoms_within_4_Å": {"columns": "the atom (and its neighbours), its distance from the defect in Å, its initial-state shift in r²SCAN, and the change in that from the perfect film, in eV", "rows": ["Zn 54 (3 O and 1 H, was 4 O) 1.74 0.87 0.81", "In 9 (5 O and 1 H, was 5 O) 1.86 0.11 -0.31", "Zn 51 (3 O and 1 H, was 4 O) 1.92 1.11 0.68", "Zn 44 (3 O and 1 H, was 3 O) 2.08 0.46 -0.38", "Zn 37 (4 O) 2.21 0.22 0.53", "O 95 (In2Zn2) 2.43 0.03 -0.24", "O 123 (Zn4) 2.50 0.19 -0.47", "O 94 (InGaZn, was InGaZn2) 2.72 0.54 -0.35", "O 156 (InZn3) 2.73 0.11 -0.31", "O 152 (InGaZn) 2.76 -0.27 -0.14", "O 115 (InGaZn) 2.81 0.54 0.10", "O 128 (In3Zn) 2.82 -0.10 -0.29", "O 140 (InZn3) 2.84 0.26 -0.28", "O 74 (In2Zn2) 2.93 -0.03 -0.19", "O 81 (InGaZn2) 3.03 0.32 -0.13", "O 145 (InZn3) 3.03 0.10 -0.11", "O 114 (In2Zn2) 3.07 0.07 -0.07", "O 99 (InZn3) 3.12 0.04 -0.08", "O 124 (In3Zn) 3.19 -0.04 -0.19", "Zn 50 (4 O) 3.31 0.00 -0.19", "Zn 60 (5 O) 3.44 -0.41 -0.15", "O 143 (InGaZn2) 3.44 -0.16 -0.03", "O 137 (InGaZn2, was InZn3) 3.45 -0.32 0.30", "Ga 35 (5 O, was 4 O) 3.47 -0.29 -0.11", "O 139 (InGaZn2) 3.53 0.55 0.05", "Zn 59 (5 O) 3.57 0.07 -0.01", "Ga 30 (4 O) 3.72 0.32 -0.08", "Zn 66 (4 O, was 5 O) 3.72 0.41 0.37", "In 18 (6 O) 3.92 0.21 -0.23", "O 76 (In2Zn) 3.93 -0.28 0.00", "O 98 (In3Zn) 3.98 -0.48 -0.10", "Zn 58 (5 O) 3.98 -0.44 -0.17", "In 3 (5 O) 3.99 0.23 -0.08"]}, "initial-state_shifts_in_r²SCAN_of_the_cell's_89_O": {"mean_change_from_the_perfect_film_of_the_20_within_4_Å_eV": -0.1, "greatest_eV": {"here": 0.96, "at_the_same_sites_in_the_perfect_film": 0.98}, "number_over_+0.8_eV": {"here": 3, "at_the_same_sites_in_the_perfect_film": 3}}, "mean_seconds_for_one_hole_on_16_vCPUs,_with_the_last_two_starting_from_r²SCAN's_orbitals": {"the start in PBEsol": 193, "r²SCAN": 324, "LAK": 442, "HSE06": 2273}, "run_times": ["r²SCAN ground state, with core levels and field gradients, in VASP, 2 runs (162 to 163 atoms): 504 to 549 s each on 16 vCPUs (Intel Xeon).", "single points with a core hole in r²SCAN, then LAK, then HSE06, in VASP, 3 runs (163 atoms): 2,510 to 3,804 s each on 16 vCPUs (AMD EPYC, Intel Xeon).", "LAK ground state, with core levels and field gradients, in VASP (163 atoms): 728 s on 16 vCPUs (AMD EPYC).", "HSE06 ground state, with core levels and field gradients, in VASP (163 atoms): 3,761 s on 16 vCPUs (AMD EPYC)."]}